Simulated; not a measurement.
{"formula": "RhSbAs", "space_group": "P2_1/c", "property": "point defect", "of": {"defect": "Se on As's site"}, "method": {"name": "r²SCAN supercell at one k-point, searched from several starting structures in PBEsol, corrected for its size, and set against HSE06's band edges", "program": "VASP 6.6.1, with our DFT code for the band edges and the permittivity, and pydefect 0.10.1 for the correction"}, "notes": ["Only the nearest neighbours are listed, so longer bonds may be left out."], "caution": "Some of these results are doubtful; see the notes after them.", "structure": {"cell": {"a": 6.384, "b": 6.352, "c": 6.433, "beta": 114.83}, "sites": [["Rh", "4e", 0.2152, 0.008, 0.2062], ["Sb", "4e", 0.3445, 0.6285, 0.134], ["As", "4e", 0.1524, 0.1368, 0.8252]], "relaxed_in": "r²SCAN", "starting_structure": "a calculated one from the Materials Project"}, "values": {"host_band_gap_eV": 0.59, "stable_charges": [1, 0], "further_charges_may_be_stable": true, "transition_levels": [{"charges": "+1/0", "above_valence_band_eV": 0.58, "below_conduction_band_eV": 0.01, "kind": "shallow donor"}], "formation_energy_with_fermi_level_at_valence_band_top_eV": {"+1": -0.07, "0": 0.51}, "formation_energy_with_fermi_level_in_mid_gap_eV": 0.23, "growth_for_these_energies": {"favours_the_defect": "most", "chemical_potentials_from_elements_at_0_K_eV": {"Se": -0.54, "As": -0.31}, "in_equilibrium_with": ["solid RhSbSe from the Materials Project"]}}, "ground_state": {"method": "r²SCAN", "program": "our DFT code", "energy_above_hull_meV_per_atom": 0, "magnetic_order": "none"}, "notes_on_the_results": {"notes": ["Charges from +1 to −1 were calculated, in a supercell of 72 atoms whose images lie 11.7 Å apart. There, at one mean-value k-point, away from Γ, VASP relaxed ten defect structures with PBEsol, and then, with r²SCAN, the best at each charge that the defect held. A relaxation stops, often at its first step in the second functional, once it is predicted to gain under 4 meV more in the first or 8 meV in the second, and that gain is counted. One that runs out of steps may have up to 50 meV left. The size correction (after Kumagai and Oba) uses a static permittivity of 29 to 31 by axis, from our DFT code's perturbation theory with r²SCAN. That functional gives this crystal a direct gap of only 0.50 eV, so the permittivity is a rough one, from a coarse k-mesh that avoids the points of high symmetry.", "Aligned by the mean electrostatic potential, HSE06's valence-band top lies 0.17 eV below r²SCAN's, and its conduction-band bottom level with r²SCAN's, whose gap is 0.42 eV with the supercell's settings. These values leave out spin–orbit coupling, which narrows the ground state's gap by 0.03 eV. Unless it is said below, a deep level stays put while those edges move, so its depth changes by that edge's shift.", "The level (+1/0) is shallow: no deeper state of its electron was found by a search that began in PBEsol, and a hydrogen-like model with a calculated band mass of 0.66 free-electron masses binds it by under 0.01 eV.", "At a charge of +1, it has 3 Rh at 2.44 to 2.50 Å and 1 Sb at 2.71 Å, where As had 3 Rh at 2.46 Å and 1 Sb at 2.67 Å.", "This method can miss carriers that trap themselves on low-spin Co in its oxides, so it may miss one on Rh here, and a shallow level may in truth be deep. At a charge of −1 the extra electrons spread widely from each of the search's usual starting structures that settled in PBEsol, whose conduction band lies too low. So four distorted starting structures were relaxed again at a k-point where that band lies 0.27 eV higher. None gave a settled structure with those electrons localised in the gap. A DX centre isn't ruled out.", "With the Fermi level at the valence-band top, the formation energy is 1.20 eV at a charge of −1. By these runs that charge is never stable, and in a larger cell the defect may not keep it.", "With the Fermi level less than 0.07 eV above the valence-band top its energy is below zero, so it would form until it had pushed the Fermi level back.", "The remaining notes are on the crystal's structure and ground state.", "In r²SCAN, a gap as narrow as this crystal's is often half the real one, or less."], "on_the_method": {"known_error": "Twenty donors' levels were 0.15 eV from measured ones on average, but the seven deeper than 0.1 eV were 0.4 off and the worst 1.4; formation energies were 0.5 eV off for Schottky and Frenkel pairs, nearly all in halides, and a like calculation of neutral oxygen vacancies was 0.8 eV off."}}, "run_times": {"this_property": ["Our DFT code, r²SCAN single point (12 atoms, 40 k-points): 6 s on 4 vCPUs (AMD EPYC 9R45).", "Our DFT code, HSE06 single point with band energies (12 atoms, 72 k-points, bands at 8 k-points): 3.7 min on 16 vCPUs (AMD EPYC).", "Our DFT code, r²SCAN single point with band energies (12 atoms, 90 k-points, bands at 4 k-points): 15 s on 4 vCPUs (AMD EPYC).", "Our DFT code, r²SCAN DFPT permittivity and Born charges with their ground state (12 atoms, 36 k-points): 2.7 min on 16 vCPUs (AMD EPYC).", "Our DFT code, r²SCAN DFPT Γ-point phonons with their ground state (12 atoms, 36 k-points): 12 min on 16 vCPUs (AMD EPYC).", "pydefect, finite-size charge corrections, 10 runs: 2 to 4 s each on 4 vCPUs, summing to 23 s.", "Its runs, timed or not, include those on the perfect crystal, and any on an element, but not those behind its hull of competing phases."]}}